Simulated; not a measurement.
{"material": "Mo(110) on Mg-ended KMgF₃(001) (cubic perovskite structure)", "family": "metal films on oxides and halides", "design": {"metal": "Mo(110)", "substrate": "KMgF3(001):Mg"}, "interface": "Mo(110) on Mg-ended KMgF₃(001) (cubic perovskite structure)", "metal_structure": "bcc", "model": "A clean film on a clean face, at 0 K. It is strained to a common cell with at least six of its atoms to a layer, and never to a smaller one or a multiple of that, even where the two lattices match, so it usually meets the face at many different sites. The work of adhesion is the work to part them, or twice the metal's surface energy if that is less. The contact angle follows from it by the Young–Dupré equation.", "method": "r²SCAN+rVV10 with PAW at 450 eV, in the DFT code. The learned potential PET-MAD searched for the face's reconstruction and the film's placing, and DFT relaxed the lowest that it found, with the ceramic's lower half held and the film's outer layers rigid. There is no dipole correction. Each material's crystal and surface energy, and an insulator's band edges, were calculated once beforehand, and aren't among this design's timed runs.", "check_against_measurements": {"summary": "The work of adhesion was compared with published wetting, mostly read at second hand (Harding 1970, Ogino 1973, Li 1992, Gladkikh 2015, and others). Nearly all is of liquid drops, whose works were divided by 0.78, the median ratio of the liquids' measured tensions to the calculated surface energies. On 46 pairs, changes were 0.73 J/m² off, against 0.84 for predicting none, but changes of substrate alone were no better than predicting none, and Fe, Co and Ni on silica came out about 1 J/m² too low. So the least change is supported only for a change of metal. A single contact angle, fitted to all pairs, does better, at 0.60. Pairs that reacted in the laboratory were left out, though some are allowed here, such as Ti on MgO. The angle was not scored, and the height and the barrier are unchecked. Three pairs that were found later, on Y₂O₃ and BaTiO₃, were missed by 0.4 to 0.6 J/m², and leave those figures nearly as they are. Only 16 of the listed crystals were compared, so the rest are unchecked, as are films of Sb, Bi and compounds.", "properties": {"work of adhesion": {"bar": "missed, with an error in a change of 0.73 J/m² where at most 0.45 was allowed, and 73% of signs right where 80% were needed", "least_change_taken_as_resolved": "0.8 J/m²"}}, "failed": {"a work of adhesion's change between two substrates": "an error in a change of 0.68 J/m², against a bar of 0.45 and 0.60 for predicting no change"}}, "warnings": ["This face's ending names its highest atoms, or an ionic crystal's highest cation, which needn't make up its whole outer plane."], "work_of_adhesion_J_per_m2": 0.58, "work_to_part_J_per_m2": 0.58, "work_to_part_before_sides_relax_J_per_m2": 0.8, "work_to_part_by_PET_MAD_J_per_m2": 0.2, "given_back_as_sides_relax_J_per_m2": {"film": 0.08, "ceramic": 0.14}, "contact_angle_degrees": 146, "metal_surface_energy_J_per_m2": 3.37, "ceramic_surface_energy_mean_of_both_faces_J_per_m2": 0.71, "first_layer_above_highest_ceramic_atom_angstrom": 2.49, "first_layer_to_nearest_ceramic_atom": {"Mo–K": {"least_angstrom": 4.85, "mean_angstrom": 5.07, "film_atoms": 9, "film_atoms_near_the_least": 7, "near_means_within_angstrom": 0.35}, "Mo–F": {"least_angstrom": 2.38, "mean_angstrom": 2.98, "film_atoms": 9, "film_atoms_near_the_least": 3, "near_means_within_angstrom": 0.35}, "Mo–Mg": {"least_angstrom": 3.05, "mean_angstrom": 3.32, "film_atoms": 9, "film_atoms_near_the_least": 6, "near_means_within_angstrom": 0.35}}, "in_the_top_angstrom_of_a_cell_of_the_bare_face": "2 F and 1 Mg", "area_angstrom2": 62.8, "film_principal_strains": [0.0291, -0.0297], "angle_as_laid_between_film_shortest_in_plane_bond_and_face_shortest_repeat_degrees": 0.0, "k_mesh": [3, 3, 1], "electron_barrier_with_HSE06_edges_eV": 3.94, "ceramic_HSE06_gap_on_its_mesh_eV": 9.72, "barrier_range_over_the_middle_atoms_eV": 0.21, "barrier_definition": "The bulk's HSE06 conduction edge, lined up on the electrostatic potential at the slab's middle atoms, less the slab's r²SCAN+rVV10 Fermi level. The range is the span of those atoms' line-ups. That span is between single sites of a thin, relaxed slab, and isn't the mean's error. In 173 test designs the innermost atoms alone moved the mean by at most about 0.25 eV.", "bulk_HSE06_and_r2SCAN_edges_seconds_on_16_CPUs": 21, "crystals": ["KMgF₃ is indexed in Pm-3m, with a = 3.962 Å, as DFT relaxed it. It started from the Crystallography Open Database's entry 9006966, which PET-MAD relaxed first."], "structure_relaxed_by_PET_MAD": {"cell_angstrom": [[7.924, 0.0, 0.0], [0.0, 7.924, 0.0], [0.0, 0.0, 30.393]], "elements": ["K", "K", "K", "K", "F", "F", "F", "F", "Mg", "Mg", "Mg", "Mg", "F", "F", "F", "F", "F", "F", "F", "F", "K", "K", "K", "K", "F", "F", "F", "F", "Mg", "Mg", "Mg", "Mg", "F", "F", "F", "F", "F", "F", "F", "F", "K", "K", "K", "K", "F", "F", "F", "F", "Mg", "Mg", "Mg", "Mg", "F", "F", "F", "F", "F", "F", "F", "F", "Mo", "Mo", "Mo", "Mo", "Mo", "Mo", "Mo", "Mo", "Mo", "Mo", "Mo", "Mo", "Mo", "Mo", "Mo", "Mo", "Mo", "Mo", "Mo", "Mo", "Mo", "Mo", "Mo", "Mo", "Mo", "Mo", "Mo", "Mo", "Mo", "Mo", "Mo", "Mo", "Mo", "Mo", "Mo", "Mo"], "positions_angstrom": [[0.0, 7.924, 5.567], [0.0, 3.962, 5.567], [3.963, 7.924, 5.567], [3.963, 3.962, 5.567], [1.981, 1.981, 5.5], [1.981, 5.943, 5.5], [5.943, 1.981, 5.5], [5.943, 5.943, 5.5], [1.981, 1.981, 7.466], [1.981, 5.943, 7.466], [5.943, 1.981, 7.466], [5.943, 5.943, 7.466], [0.0, 1.981, 7.494], [0.0, 5.943, 7.494], [3.962, 1.981, 7.494], [3.962, 5.943, 7.494], [1.981, 0.0, 7.494], [1.981, 3.962, 7.494], [5.943, 0.0, 7.494], [5.943, 3.962, 7.494], [0.0, 0.0, 9.465], [0.0, 3.962, 9.465], [3.962, 0.0, 9.465], [3.962, 3.962, 9.465], [1.981, 1.981, 9.465], [1.981, 5.943, 9.465], [5.943, 1.981, 9.465], [5.943, 5.943, 9.465], [1.987, 1.987, 11.441], [1.986, 5.941, 11.441], [5.938, 1.984, 11.444], [5.942, 5.947, 11.439], [-0.0, 1.985, 11.52], [0.001, 5.944, 11.508], [3.962, 1.981, 11.441], [3.964, 5.946, 11.45], [1.977, 0.002, 11.496], [1.979, 3.963, 11.469], [5.949, 0.003, 11.479], [5.946, 3.965, 11.492], [0.007, -0.001, 13.423], [0.005, 3.968, 13.439], [3.961, -0.005, 13.404], [3.972, 3.969, 13.424], [2.093, 2.024, 13.468], [2.078, 5.904, 13.464], [5.819, 1.974, 13.472], [5.854, 5.963, 13.466], [1.948, 1.982, 15.407], [1.976, 5.943, 15.416], [5.961, 1.999, 15.418], [5.969, 5.947, 15.405], [-0.0, 1.881, 15.277], [0.002, 6.049, 15.313], [3.932, 2.162, 15.767], [3.987, 5.761, 15.698], [2.084, -0.006, 15.374], [1.816, 3.972, 15.525], [5.853, 0.023, 15.512], [6.074, 3.961, 15.431], [11.9, 10.49, 18.087], [9.123, 9.589, 18.402], [14.509, 8.698, 18.251], [11.816, 13.081, 18.125], [9.281, 12.212, 18.221], [14.434, 11.34, 18.263], [11.848, 7.819, 18.33], [9.191, 14.872, 18.306], [14.592, 13.965, 18.416], [13.188, 9.583, 20.407], [10.564, 8.728, 20.399], [7.892, 7.822, 20.472], [13.148, 12.199, 20.392], [10.554, 11.36, 20.388], [7.89, 10.47, 20.429], [13.155, 14.844, 20.399], [10.521, 13.975, 20.407], [7.896, 13.091, 20.438], [11.855, 10.457, 22.67], [9.213, 9.577, 22.67], [14.496, 8.696, 22.67], [11.855, 13.098, 22.67], [9.213, 12.218, 22.67], [14.496, 11.338, 22.67], [11.855, 7.816, 22.67], [9.213, 14.859, 22.67], [14.496, 13.979, 22.67], [13.175, 9.576, 24.893], [10.534, 8.696, 24.893], [7.892, 7.816, 24.893], [13.175, 12.218, 24.893], [10.534, 11.338, 24.893], [7.892, 10.457, 24.893], [13.175, 14.859, 24.893], [10.534, 13.979, 24.893], [7.892, 13.098, 24.893]]}, "structure_relaxed_by_DFT": {"cell_angstrom": [[7.924, 0.0, 0.0], [0.0, 7.924, 0.0], [0.0, 0.0, 30.393]], "elements": ["K", "K", "K", "K", "F", "F", "F", "F", "Mg", "Mg", "Mg", "Mg", "F", "F", "F", "F", "F", "F", "F", "F", "K", "K", "K", "K", "F", "F", "F", "F", "Mg", "Mg", "Mg", "Mg", "F", "F", "F", "F", "F", "F", "F", "F", "K", "K", "K", "K", "F", "F", "F", "F", "Mg", "Mg", "Mg", "Mg", "F", "F", "F", "F", "F", "F", "F", "F", "Mo", "Mo", "Mo", "Mo", "Mo", "Mo", "Mo", "Mo", "Mo", "Mo", "Mo", "Mo", "Mo", "Mo", "Mo", "Mo", "Mo", "Mo", "Mo", "Mo", "Mo", "Mo", "Mo", "Mo", "Mo", "Mo", "Mo", "Mo", "Mo", "Mo", "Mo", "Mo", "Mo", "Mo", "Mo", "Mo"], "positions_angstrom": [[0.0, 7.924, 5.567], [0.0, 3.962, 5.567], [3.963, 7.924, 5.567], [3.963, 3.962, 5.567], [1.981, 1.981, 5.5], [1.981, 5.943, 5.5], [5.943, 1.981, 5.5], [5.943, 5.943, 5.5], [1.981, 1.981, 7.466], [1.981, 5.943, 7.466], [5.943, 1.981, 7.466], [5.943, 5.943, 7.466], [0.0, 1.981, 7.494], [0.0, 5.943, 7.494], [3.962, 1.981, 7.494], [3.962, 5.943, 7.494], [1.981, 0.0, 7.494], [1.981, 3.962, 7.494], [5.943, 0.0, 7.494], [5.943, 3.962, 7.494], [0.0, 0.0, 9.465], [0.0, 3.962, 9.465], [3.962, 0.0, 9.465], [3.962, 3.962, 9.465], [1.981, 1.981, 9.465], [1.981, 5.943, 9.465], [5.943, 1.981, 9.465], [5.943, 5.943, 9.465], [1.985, 1.99, 11.447], [1.984, 5.935, 11.443], [5.932, 1.982, 11.438], [5.933, 5.941, 11.439], [-0.002, 1.984, 11.508], [-0.002, 5.939, 11.502], [3.956, 1.975, 11.417], [3.957, 5.948, 11.419], [1.968, 0.001, 11.497], [1.975, 3.962, 11.443], [5.95, -0.001, 11.456], [5.943, 3.961, 11.465], [-0.017, -0.003, 13.41], [-0.003, 3.963, 13.445], [3.954, -0.001, 13.386], [3.98, 3.962, 13.441], [2.105, 2.064, 13.461], [2.094, 5.865, 13.447], [5.801, 1.975, 13.43], [5.81, 5.943, 13.435], [1.934, 1.978, 15.413], [1.943, 5.953, 15.393], [5.95, 1.981, 15.383], [5.944, 5.931, 15.389], [-0.012, 1.868, 15.207], [-0.023, 6.061, 15.227], [3.929, 2.224, 15.761], [3.946, 5.675, 15.728], [2.12, -0.01, 15.315], [1.733, 3.99, 15.633], [5.777, 0.01, 15.395], [6.07, 3.94, 15.373], [11.874, 10.459, 18.116], [9.203, 9.589, 18.374], [14.541, 8.687, 18.263], [11.887, 13.109, 18.131], [9.251, 12.207, 18.156], [14.52, 11.348, 18.24], [11.876, 7.827, 18.3], [9.201, 14.876, 18.295], [14.561, 13.971, 18.368], [13.199, 9.591, 20.384], [10.567, 8.712, 20.407], [7.905, 7.826, 20.446], [13.172, 12.21, 20.378], [10.572, 11.361, 20.371], [7.897, 10.475, 20.408], [13.184, 14.858, 20.403], [10.541, 13.974, 20.378], [7.933, 13.103, 20.419], [11.872, 10.465, 22.638], [9.231, 9.585, 22.638], [14.514, 8.704, 22.638], [11.872, 13.107, 22.638], [9.231, 12.226, 22.638], [14.514, 11.346, 22.638], [11.872, 7.824, 22.638], [9.231, 14.868, 22.638], [14.514, 13.987, 22.638], [13.193, 9.585, 24.861], [10.552, 8.704, 24.861], [7.91, 7.824, 24.861], [13.193, 12.226, 24.861], [10.552, 11.346, 24.861], [7.91, 10.465, 24.861], [13.193, 14.868, 24.861], [10.552, 13.987, 24.861], [7.91, 13.106, 24.861]]}, "notes_on_the_results": {"warnings": ["The ceramic's top, from which the height is taken, is at its highest F, and 0.29 Å above the bare face's. Of the atoms in its outer 1 Å, 3 of 8 F have risen by 0.16 to 0.29 Å and 3 of 8 F have sunk by 0.16 to 0.26 Å. The rest have kept their heights within 0.1 Å."]}, "run_times": ["search of a film's placings with PET-MAD (96 atoms): 57 s on 16 vCPUs (AMD EPYC).", "r²SCAN+rVV10 relaxation of a slab, 5 runs (36 to 96 atoms): 34 to 392 s each on 16 vCPUs (AMD EPYC, Intel Xeon).", "r²SCAN+rVV10 levels of a slab (96 atoms): 56 s on 16 vCPUs (AMD EPYC)."]}